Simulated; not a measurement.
{"formula": "RbUBr6", "space_group": "R-3", "property": "orbital make-up of the electronic states", "method": {"name": "r²SCAN+rVV10, with Löwdin's projections of the states", "program": "our DFT code", "known_error": "In our tests on 61 crystals, our DFT code and VASP agreed within 0.05 eV on a centre and 1 point on a share nine times in ten, but another choice of orbitals often changes a share by 10 to 60% of itself, and typically moves a centre by 0.1 eV, or by 0.3 for an early metal's d and 0.7 for a metal's p."}, "notes": ["Our DFT code projects the states on free atoms' orbitals, made orthogonal by Löwdin's method, and our own script averages over energy, so counts and shares are approximate.", "A shell's centre is the mean energy of the middle 80% of its filled states, over all its element's atoms, and its marks are the means around their 10% and 90% points. Its count includes its share of the bonds, so a formally empty shell has one too.", "Energies are from the valence-band top, and states are counted down to −12 eV, or −17 for Rb 4p, U 6d and Br 4p. A shell may have gaps between its marks, so its centre is a mean and needn't be a level. Weight in a distant band can pull a mark far out, and the centre too.", "In reality the 5f states of U are much changed by spin–orbit coupling and by correlation, which are left out, so their figures are only a rough guide.", "The shares of the highest filled and the lowest empty state are means over any states that are degenerate with them. Those within 0.3 eV can differ, since a flatter band nearby can outweigh that state.", "The rest of the states lies in shells that aren't named, such as most elements' outer s, or in no orbital, as between the atoms. Most metals' empty p shells aren't projected on, so their neighbours' counts and shares take in part of that weight.", "The d shell of U is wide enough to take in part of the neighbours' states, so its weight in the filled states can be too high.", "These states are calculated without spin–orbit coupling, which would split Br 4p and Rb 4p.", "The remaining notes are on the crystal's structure and ground state.", "A partly filled 5f shell has several states in r²SCAN, and a calculation can end in one that is up to 0.1 eV per atom above the lowest, with another gap and another ranking of the magnetic orders. An order of the 5f electrons can distort a crystal far more here than it really does: in our tests it strained a cubic one by 3.5%.", "The ground state's moments on uranium are the spins alone, without the orbital moments that spin–orbit coupling brings. The real moments on uranium, and their order, may be quite different, or they may vanish.", "r²SCAN puts the filled 5f levels of uranium too high and the empty ones too low, so the real gap may be much wider than r²SCAN's, as it was by 1.5 to 2 eV in our tests of three dioxides.", "With spin–orbit coupling a gap in r²SCAN+rVV10 is usually too narrow, so it needn't be nearer the real one than the gap without.", "r²SCAN+rVV10 can choose the wrong magnetic order, or give one to a crystal that really has none."], "values": {"filled_shells": {"Rb 4p": {"electrons_per_atom": 6.0, "centre_eV": -9.8, "lower_mark_eV": -9.8, "upper_mark_eV": -9.8}, "U 6d": {"electrons_per_atom": 2.5, "centre_eV": null, "lower_mark_eV": null, "upper_mark_eV": -1.7}, "U 5f": {"electrons_per_atom": 2.8, "centre_eV": -0.88, "lower_mark_eV": -1.9, "upper_mark_eV": 0.0}, "Br 4p": {"electrons_per_atom": 5.2, "centre_eV": -1.72, "lower_mark_eV": -3.0, "upper_mark_eV": -0.7}}, "shares_within_0.3_eV_of_the_valence_band_top_percent": {"U 5f": 99, "Br 4p": 1}, "shares_within_0.3_eV_of_the_conduction_band_bottom_percent": {"U 5f": 73, "Br 4p": 24, "the rest": 2}, "shares_of_the_highest_filled_state_percent": {"U 5f": 98, "Br 4p": 2}, "shares_of_the_lowest_empty_state_percent": {"U 5f": 78, "Br 4p": 19, "the rest": 3}}, "structure": {"cell": {"a": 10.16, "c": 9.24}, "sites": [["Rb", "3a", 0, 0, 0], ["U", "3b", 0, 0, 0.5], ["Br", "18f", 0.0565, 0.2362, 0.6709]], "relaxed_in": "r²SCAN+rVV10", "starting_structure": "a calculated one from the Alexandria database"}, "ground_state": {"method": "r²SCAN+rVV10", "program": "our DFT code", "energy_above_hull_meV_per_atom": 0, "magnetic_order": "antiferromagnetic"}, "notes_on_the_results": {"notes": ["Part of U 6d lies far down, among the s bands, which pull its lower mark down to −14.0 eV, and can pull its centre too, which comes out at −4.36 eV, so neither is given as a value.", "The highest energy at which Rb 4p holds most of the states is −9.74 eV, and the next band begins 6.40 eV above that.", "The remaining notes are on the crystal's structure and ground state.", "The crystal's relaxation began in space group C2/m with 8 atoms in the primitive cell, and didn't keep that symmetry, though it ended within 0.03 Å of some that it had lacked."]}, "run_times": {"this_property": ["Our DFT code, r²SCAN+rVV10 single point with density of states (16 atoms, 48 k-points, 405-point k-mesh for the density of states, spin-polarised): 2.9 min on 16 vCPUs (AMD EPYC)."]}}